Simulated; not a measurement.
{"material": "amorphous SiO₂/largely crystalline HfO₂ with an oxide layer of 50% B and 50% La", "family": "dipole layers between amorphous silica and largely crystalline hafnia", "design": {"dopant": "B", "codopant": "La", "share": 50}, "added_cations_1e14_per_cm2": {"B": 3.63, "La": 3.63}, "method": "Learned potentials made this structure. NEP89 quenched the two films, and PET-MAD relaxed them, and then, with every mass set to 25 u, melted the middle of the stack at 5000 K, held it at 3200 K for 4.5 ps, cooled it to 1400 K in 9 ps and then to 100 K, and relaxed it. r²SCAN at 500 eV (PAW, Γ point, dipole correction) then relaxed it for up to 12 steps, towards 0.12 eV/Å. Atoms tagged 0 stayed where the potentials put them, and those tagged 2 moved as one body. The undoped stacks' and crystalline oxides' values were calculated beforehand in the DFT code, with the same PAW files. A threshold shift is the vacuum step of a blank, which is the same stack with a layer of HfO₂, less this stack's.", "check_against_measurements": "This method missed its check: for six elements, differences between mean shifts were 0.32 V off, where 0.25 was allowed and predicting no change gives 0.44. That supports a large change's direction, and not its size. The other quantities are unchecked.", "limits": "There is no silicon channel, gate metal or fixed charge, and the layer was put at the interface by hand. The potentials have no explicit long-range electrostatics. PET-MAD's energies favour large dipoles more than r²SCAN's do, so it probably exaggerates differences between layers. The slab's free faces can set its gap. The melt's height is fixed by an assumed volume for each oxide, which the added thickness mostly repeats.", "note": "This is one small glass. Its step scatters from glass to glass by 0.6 to 1.2 V, depending on the layer, so only the mean of many is a prediction. A state's shares are as the DFT code divides it among the atoms, and another division would give other shares.", "zero_of_the_shifts": "The blank only adds HfO₂ to HfO₂, which should shift nothing, yet its vacuum step lies 0.26 ± 0.05 V from that of the stack with no layer, for an unknown cause. So the zero of these shifts is unsure by about that much, and those from the blank were mostly more negative than the measured ones.", "threshold_shift_of_all_cells_V": {"mean": -0.439, "standard_error": 0.071, "cells": 127, "mean_from_the_stack_with_no_layer": -0.179}, "r2SCAN": {"vacuum_step_hafnia_less_silica_eV": -1.494, "slab_gap_eV": 4.291, "highest_filled_state_shares": {"Si": 0.04, "O": 0.95, "Hf": 0.0, "B": 0.01, "La": 0.0}, "lowest_empty_state_shares": {"Si": 0.0, "O": 0.39, "Hf": 0.61, "B": 0.0, "La": 0.0}, "threshold_shift_V": -0.132, "largest_force_left_eV_per_angstrom": 0.624, "dopants": {"B": {"effective_coordination_number": 2.99, "oxygen_bond_angstrom": 1.368, "share_of_its_oxygens_on_Si": 0.45, "share_of_its_oxygens_on_Hf": 0.27}, "La": {"effective_coordination_number": 5.04, "oxygen_bond_angstrom": 2.395, "share_of_its_oxygens_on_Si": 0.35, "share_of_its_oxygens_on_Hf": 0.65}}, "Si_O_Si_bridges": 43, "oxygens_on_one_Si": 11, "O_O_bonds": 0}, "structure_from_the_learned_potentials": {"cell_angstrom": [10.5, 10.5, 29.0], "elements": "Si Si O O Si O O Si O Si Si Si O O O O Si Si O O O O Si O O O O O Si O Si O O O O O Si O Si O Si O O O O O O O O O Si O Si Si Si Si O Si O O O O O Si Si O O O O O O Si O O O O O O Hf O O O O O Hf O O Hf O Hf O O Hf O O O Hf Hf O Hf Hf O O Hf O O O O Hf Hf O Hf Hf Hf O O O O Hf O O O O O O O Hf O Hf Hf O O Hf O O O O Hf Hf Hf O Hf O O O B La O O O O O O O O O La La La B O B B O", "tags": "10011110111001011101001010100101101010011100011111101000111000010011101011221221211222222111112112122221121222212121111222111111212221212121112211111111111111111111", "positions_angstrom": [[6.392, 2.921, 11.804], [10.06, 7.42, 6.282], [2.42, 7.739, 7.42], [3.603, 7.917, 9.717], [0.316, 0.044, 16.117], [0.739, 3.541, 9.413], [6.774, 4.189, 10.827], [6.4, 3.985, 6.828], [5.722, 9.826, 10.62], [1.774, 1.998, 11.732], [6.782, 4.073, 14.635], [7.18, 6.887, 5.976], [9.618, 8.591, 7.334], [4.55, 8.118, 12.186], [2.889, 2.609, 8.344], [0.695, 9.46, 9.862], [10.24, 3.439, 10.671], [7.811, 4.366, 9.596], [6.654, 5.325, 5.886], [10.165, 4.868, 11.478], [2.307, 5.9, 5.625], [6.117, 7.909, 5.245], [3.773, 4.255, 11.397], [0.992, 3.598, 6.818], [4.308, 4.273, 9.88], [8.722, 7.001, 5.416], [0.593, 6.747, 9.76], [6.251, 1.048, 8.392], [8.091, 9.01, 7.699], [4.806, 3.213, 12.098], [3.432, 8.661, 8.271], [2.152, 0.994, 10.522], [2.231, 1.463, 13.188], [0.709, 1.144, 8.266], [8.843, 3.157, 9.931], [4.889, 4.062, 7.398], [9.799, 6.22, 10.632], [2.571, 5.163, 8.099], [4.986, 8.916, 5.87], [1.961, 7.984, 11.703], [1.587, 0.168, 9.242], [9.368, 0.434, 15.627], [0.806, 8.001, 5.378], [0.138, 6.085, 7.043], [6.625, 2.439, 6.247], [6.968, 3.006, 13.335], [6.808, 1.552, 10.945], [9.785, 7.64, 11.501], [0.162, 2.249, 11.68], [8.491, 5.846, 9.774], [3.438, 7.419, 11.268], [2.778, 10.134, 8.263], [0.688, 8.092, 10.71], [1.266, 2.675, 8.153], [3.678, 4.028, 8.464], [6.469, 0.862, 6.767], [3.566, 4.54, 14.348], [5.25, 9.589, 12.169], [8.248, 4.58, 14.994], [7.447, 4.266, 8.028], [7.717, 10.283, 6.711], [4.834, 8.659, 7.476], [3.55, 8.438, 5.183], [6.708, 0.314, 9.795], [1.484, 5.181, 6.873], [7.299, 7.582, 7.461], [2.36, 3.499, 11.561], [7.845, 9.718, 9.2], [1.474, 1.121, 16.43], [5.354, 0.035, 5.843], [6.295, 9.605, 13.371], [2.321, 7.546, 5.806], [0.063, 2.436, 18.294], [7.881, 2.626, 18.042], [3.712, 4.289, 23.765], [6.157, 7.784, 23.813], [0.025, 0.611, 19.992], [6.477, 6.032, 22.001], [7.594, 0.784, 22.281], [3.839, 0.756, 14.724], [3.756, 6.028, 21.805], [10.312, 4.31, 20.048], [6.339, 0.347, 16.187], [9.011, 9.531, 21.804], [7.595, 4.283, 22.287], [8.965, 7.784, 23.762], [3.711, 0.784, 23.756], [2.346, 7.781, 22.283], [6.152, 0.779, 23.806], [1.1, 4.228, 18.404], [5.462, 9.854, 18.571], [2.656, 9.687, 18.192], [9.31, 9.514, 19.657], [5.819, 5.318, 14.125], [8.959, 0.786, 23.757], [5.138, 7.592, 19.753], [1.512, 7.919, 18.147], [10.259, 6.031, 23.39], [2.058, 6.015, 18.505], [2.346, 4.283, 22.287], [5.01, 9.53, 23.384], [6.476, 2.534, 21.999], [1.231, 9.532, 22.003], [6.444, 4.13, 18.102], [5.372, 2.187, 18.448], [6.156, 4.279, 23.817], [7.347, 6.006, 18.256], [9.004, 2.537, 21.805], [5.008, 6.03, 23.393], [2.342, 0.784, 22.285], [3.755, 2.54, 21.806], [9.048, 5.903, 19.564], [7.597, 7.781, 22.286], [3.959, 2.723, 19.765], [1.227, 6.031, 21.996], [0.201, 9.813, 17.674], [6.36, 8.101, 16.459], [7.939, 7.82, 20.126], [9.143, 2.556, 19.705], [8.963, 4.289, 23.762], [3.759, 9.529, 21.8], [1.226, 2.532, 21.995], [2.96, 0.805, 20.128], [2.599, 7.843, 20.126], [2.609, 4.263, 20.172], [10.37, 7.762, 19.356], [1.435, 0.922, 18.541], [1.076, 7.34, 16.256], [10.258, 9.531, 23.392], [3.802, 6.015, 19.582], [0.907, 7.78, 23.812], [0.902, 0.784, 23.814], [5.008, 2.532, 23.392], [3.692, 7.582, 17.449], [0.906, 4.28, 23.813], [7.796, 4.216, 20.07], [3.715, 7.782, 23.755], [3.931, 9.362, 19.743], [10.257, 2.532, 23.39], [6.657, 7.96, 18.419], [5.135, 4.406, 19.723], [6.858, 0.825, 17.988], [6.482, 9.53, 21.993], [9.005, 6.034, 21.804], [3.558, 5.845, 11.664], [3.406, 0.76, 13.452], [4.492, 9.392, 15.983], [8.024, 9.522, 18.101], [4.04, 0.164, 12.411], [4.593, 5.432, 17.563], [1.41, 4.128, 16.383], [9.751, 7.748, 14.84], [2.661, 2.627, 18.241], [9.96, 5.413, 17.811], [7.868, 0.801, 20.063], [6.05, 3.599, 16.056], [7.858, 9.336, 15.004], [10.222, 5.346, 15.47], [3.251, 2.859, 15.817], [0.423, 8.158, 15.35], [4.214, 6.558, 15.408], [4.526, 5.435, 14.574], [4.168, 6.48, 16.772], [1.0, 9.403, 15.148]]}, "structure_after_r2SCAN": {"cell_angstrom": [10.5, 10.5, 29.0], "elements": "Si Si O O Si O O Si O Si Si Si O O O O Si Si O O O O Si O O O O O Si O Si O O O O O Si O Si O Si O O O O O O O O O Si O Si Si Si Si O Si O O O O O Si Si O O O O O O Si O O O O O O Hf O O O O O Hf O O Hf O Hf O O Hf O O O Hf Hf O Hf Hf O O Hf O O O O Hf Hf O Hf Hf Hf O O O O Hf O O O O O O O Hf O Hf Hf O O Hf O O O O Hf Hf Hf O Hf O O O B La O O O O O O O O O La La La B O B B O", "tags": "10011110111001011101001010100101101010011100011111101000111000010011101011221221211222222111112112122221121222212121111222111111212221212121112211111111111111111111", "positions_angstrom": [[6.417, 2.662, 11.572], [10.06, 7.42, 6.282], [2.42, 7.739, 7.42], [3.535, 7.931, 9.688], [1.088, -0.036, 15.36], [0.799, 3.528, 9.461], [6.672, 4.0, 10.66], [6.4, 3.985, 6.828], [5.707, 9.624, 10.365], [1.816, 1.943, 11.739], [7.471, 3.954, 14.108], [7.18, 6.887, 5.976], [9.618, 8.591, 7.334], [4.642, 7.755, 11.989], [2.889, 2.609, 8.344], [0.661, 9.501, 9.866], [10.292, 3.45, 10.709], [7.807, 4.329, 9.585], [6.654, 5.325, 5.886], [10.216, 4.909, 11.488], [2.307, 5.9, 5.625], [6.117, 7.909, 5.245], [3.849, 4.194, 11.555], [0.992, 3.598, 6.818], [4.238, 4.169, 9.938], [8.722, 7.001, 5.416], [0.51, 6.788, 9.732], [6.251, 1.048, 8.392], [8.091, 9.01, 7.699], [4.826, 2.724, 11.839], [3.432, 8.661, 8.271], [2.168, 1.035, 10.463], [2.377, 1.183, 13.057], [0.709, 1.144, 8.266], [8.896, 3.187, 9.961], [4.889, 4.062, 7.398], [9.757, 6.242, 10.637], [2.571, 5.163, 8.099], [4.986, 8.916, 5.87], [1.92, 8.004, 11.678], [1.59, 0.175, 9.226], [10.135, 0.312, 14.854], [0.806, 8.001, 5.378], [0.138, 6.085, 7.043], [6.625, 2.439, 6.247], [7.236, 2.787, 12.966], [6.975, 1.298, 10.855], [9.726, 7.688, 11.483], [0.205, 2.253, 11.727], [8.419, 5.825, 9.86], [3.322, 7.293, 11.164], [2.778, 10.134, 8.263], [0.652, 8.123, 10.685], [1.266, 2.675, 8.153], [3.678, 4.028, 8.464], [6.469, 0.862, 6.767], [4.455, 4.721, 13.114], [5.29, 9.247, 11.886], [9.007, 4.258, 14.37], [7.447, 4.266, 8.028], [7.717, 10.283, 6.711], [4.834, 8.659, 7.476], [3.55, 8.438, 5.183], [6.726, 0.182, 9.698], [1.484, 5.181, 6.873], [7.299, 7.582, 7.461], [2.414, 3.437, 11.866], [7.93, 9.679, 9.184], [2.202, 1.078, 15.693], [5.354, 0.035, 5.843], [6.396, 9.332, 13.034], [2.321, 7.546, 5.806], [0.96, 2.395, 17.541], [8.767, 2.556, 17.255], [4.62, 4.207, 22.967], [7.066, 7.701, 23.015], [0.913, 0.53, 19.204], [7.385, 5.949, 21.203], [8.502, 0.701, 21.483], [4.397, 0.743, 14.19], [4.664, 5.946, 21.007], [11.19, 4.269, 19.243], [7.232, 0.296, 15.396], [9.919, 9.449, 21.006], [8.503, 4.2, 21.489], [9.873, 7.702, 22.964], [4.619, 0.702, 22.958], [3.254, 7.698, 21.485], [7.061, 0.697, 23.008], [1.962, 4.185, 17.606], [6.335, 9.765, 17.749], [3.5, 9.62, 17.409], [10.193, 9.432, 18.853], [6.74, 5.346, 13.527], [9.867, 0.703, 22.959], [6.016, 7.53, 18.974], [2.394, 7.83, 17.346], [11.167, 5.949, 22.592], [2.986, 5.933, 17.678], [3.254, 4.2, 21.489], [5.919, 9.447, 22.586], [7.384, 2.451, 21.201], [2.139, 9.45, 21.205], [7.318, 4.07, 17.458], [6.319, 2.064, 17.826], [7.064, 4.196, 23.018], [8.255, 5.93, 17.495], [9.913, 2.454, 21.007], [5.916, 5.948, 22.594], [3.251, 0.701, 21.487], [4.664, 2.457, 21.008], [9.948, 5.867, 18.768], [8.505, 7.699, 21.488], [4.809, 2.632, 18.963], [2.135, 5.949, 21.198], [1.028, 9.726, 16.912], [7.265, 7.99, 15.652], [8.825, 7.75, 19.332], [10.023, 2.484, 18.912], [9.871, 4.207, 22.964], [4.667, 9.447, 21.002], [2.134, 2.45, 21.197], [3.827, 0.738, 19.324], [3.479, 7.762, 19.328], [3.461, 4.179, 19.372], [11.26, 7.662, 18.577], [2.296, 0.851, 17.753], [1.942, 7.243, 15.465], [11.166, 9.448, 22.594], [4.684, 5.948, 18.831], [1.816, 7.697, 23.014], [1.81, 0.701, 23.016], [5.916, 2.45, 22.594], [4.554, 7.564, 16.672], [1.814, 4.197, 23.015], [8.675, 4.134, 19.289], [4.623, 7.7, 22.957], [4.808, 9.282, 18.931], [11.165, 2.45, 22.592], [7.533, 7.877, 17.619], [5.99, 4.321, 19.007], [7.762, 0.745, 17.201], [7.39, 9.448, 21.195], [9.913, 5.951, 21.006], [3.155, 5.744, 11.353], [3.594, 0.511, 13.116], [5.373, 9.358, 15.226], [8.889, 9.432, 17.314], [3.969, -0.319, 12.133], [5.576, 5.492, 16.9], [2.223, 4.119, 15.528], [10.516, 7.696, 14.216], [3.563, 2.576, 17.374], [10.85, 5.376, 17.013], [8.779, 0.709, 19.263], [6.667, 3.574, 15.479], [8.626, 9.252, 14.12], [10.933, 5.288, 14.658], [3.97, 2.892, 14.953], [1.235, 8.083, 14.641], [4.934, 6.372, 14.705], [5.407, 5.518, 13.723], [5.056, 6.438, 16.065], [1.8, 9.327, 14.408]]}, "run_times": ["melt and quench of 2 cells with the learned potential PET-MAD, 64 runs (164 atoms): 2,577 to 6,967 s each on 4 vCPUs (AMD EPYC, Intel Xeon).", "r²SCAN relaxation, 128 runs (164 atoms): 108 to 1,309 s each on 16 vCPUs (AMD EPYC, Intel Xeon).", "HSE06 single point, 4 runs (164 atoms): 462 to 639 s each on 16 vCPUs (AMD EPYC)."]}